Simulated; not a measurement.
{"formula": "Na2UO2Se2", "space_group": "C2/m", "property": "refractive index and optical absorption", "method": {"name": "r²SCAN by independent particles, moved to HSE06's gap, without excitons, local fields, phonons or spin–orbit coupling", "program": "dft", "known_error": "In our tests on 54 crystals with direct gaps over 1.2 eV, it missed the refractive index measured below the gap by 3% on average, while Abbe numbers were about a quarter too high, and absorption near the edge was often only half the measured."}, "notes": ["With an empty 5f shell, the real absorption can begin far under HSE06's gap. UO₃'s begins about 1 eV under it (Wei et al., Chem. Sci. 16, 6744, 2025), and uranyl salts absorb from 2.5 eV (Skrodzki et al., Sci. Rep. 8, 11629, 2018), though our HSE06 gives UO₂F₂ a gap of 5.0 eV. If p, d or f levels of uranium form a band edge, spin–orbit coupling mixes them, which can brighten a weak or forbidden transition, though not one that parity forbids. r²SCAN misplaces the f levels of uranium, so the transitions from or to them are unreliable.", "The onsets share the error of HSE06's gap. In our three tests on gaps that end in an empty f level, HSE06 without spin–orbit coupling lay 0 to 1.1 eV above the measured optical gap.", "Coordinates of k are in the reciprocal axes of the conventional cell.", "The remaining notes are on the crystal's structure and ground state.", "The gap in r²SCAN is typically 20 to 30% too narrow, by our tests.", "With spin–orbit coupling a gap in r²SCAN is usually too narrow, so it needn't be nearer the real one than the gap without."], "caution": "Some of these results are doubtful; see the notes after them.", "structure": {"cell": {"a": 11.919, "b": 4.132, "c": 7.035, "beta": 122.43}, "sites": [["Na", "4i", 0.1955, 0, 0.7366], ["U", "2a", 0, 0, 0], ["O", "4i", 0.1715, 0, 0.0645], ["Se", "4i", 0.4368, 0, 0.6856]], "relaxed_in": "r²SCAN", "starting_structure": "a calculated one from the Alexandria database"}, "values": {"refractive_index_at_long_wavelengths": 2.36, "electronic_permittivity": 5.58, "refractive_index_at_589_nm": 3.42, "refractive_index_at_589_nm_by_polarisation": {"at 21° from a": 2.25, "at 12° from c": 3.44, "along b": 4.26}, "birefringence_at_long_wavelengths": 0.562, "birefringence_at_589_nm": 2.019, "abbe_number": null, "onset_of_direct_absorption_at_1_per_μm_eV": 2.06, "onset_above_band_gap_eV": 0.13, "onset_of_direct_absorption_at_10_per_μm_eV": 2.13, "direct_absorption_at_589_nm_per_μm": 5.9, "efficiency_of_an_ideal_solar_cell_0.5_μm_thick_by_direct_absorption_percent": 20.0}, "ground_state": {"method": "r²SCAN", "program": "dft", "energy_above_hull_meV_per_atom": 32, "magnetic_order": "none"}, "notes_on_the_results": {"notes": ["Every transition is moved up by 0.90 eV, which makes the least direct gap 2.04 eV, as in HSE06. The band gap in HSE06 is 1.93 eV, and without phonons nothing is absorbed between the two.", "The transition across r²SCAN's least direct gap, at a point near k = (0.3, 0, 0.33), is weak: its Kane energy 2|p|²/m is 0.03 eV, as a mean over polarisations. The first transition at that point whose mean Kane energy is 1 eV or more lies 2.69 eV higher. But absorption is strong just above that gap, so the transition across the least direct gap doesn't describe the edge.", "The polarisations' onsets lie close together: their spread, from where one reaches 1 per μm to where all do, is 0.07 eV.", "Up to 9 eV, the mean ε₂, smoothed by 0.1 eV, has peaks of 5.9 at 2.7 eV, 3.7 at 3.8 eV, 3.5 at 4.8 eV and 7.3 at 8.3 eV.", "Light of 589 nm lies above the direct gap, so the index there is the real part of a complex one, which we haven't tested and which can change fast with the wavelength. The mean index doesn't rise from 656 nm to 486, where it is 2.79 and 2.79, so it has no Abbe number.", "Sunlight (AM1.5G) offers 16.2 mA/cm² above the band gap of 1.93 eV, of which a film 500 nm thick on a mirror, with no reflection at its front, absorbs 13.4 by direct transitions. With only the radiative loss of a perfect absorber with that gap, a film's efficiency would be 20.0%.", "Spin–orbit coupling, which is left out, narrows the least direct gap by 0.37 eV, and may move the onsets by as much. The absorption at 589 nm could then be much stronger. A solar cell's efficiency could be far from this one."]}, "run_times": {"this_property": ["HSE06 single point with band energies (7 atoms, 108 k-points, bands at 8 k-points): 2.7 min on 16 vCPUs (Intel Xeon).", "r²SCAN single point with independent-particle optics (7 atoms, 120 k-points, 60-point k-mesh for the optics, 79 bands, k·p interpolation between the k-points): 44 s on 4 vCPUs (Intel Xeon).", "r²SCAN single point with independent-particle optics (7 atoms, 120 k-points, 1 k-point for the optics, 23 empty bands): 17 s on 4 vCPUs (Intel Xeon).", "Together these used 47 vCPU-minutes."]}}